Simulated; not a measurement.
{"formula": "Ca6Si2O", "space_group": "Fm-3m", "property": "large polarons", "method": {"name": "r²SCAN, by Fröhlich's model and Feynman's solution of it, from the band masses, the Born charges and the vibrations at Γ", "program": "dft", "known_error": "In our tests on six simple semiconductors and halides, the electrons' coupling lay within 20% of the value that follows from measurements in five (listed by Devreese, arXiv:cond-mat/0004497) and was half of it in CuCl (whose measured phonon we took from memory), and holes, edges of d or f bands and compounds of Pb, Bi or Po weren't tested."}, "notes": ["Masses are in electron masses, at the polar phonons' energy from each band edge, and α is the Fröhlich coupling. The model leaves out short-range forces, which can trap a carrier whatever its α.", "Here k is in the reciprocal vectors of the cell that is given."], "caution": "Some of these results are doubtful; see the notes after them.", "values": {"electron_frohlich_coupling": null, "electron_polaron_binding_meV": null, "electron_polaron_mass_m_e": null, "hole_frohlich_coupling": null, "hole_polaron_binding_meV": null, "hole_polaron_mass_m_e": null, "mean_longitudinal_polar_phonon_meV": null}, "structure": {"cell": {"a": 9.538}, "sites": [["Ca", "24e", 0.2462, 0, 0], ["Si", "8c", 0.25, 0.25, 0.25], ["O", "4a", 0, 0, 0]], "relaxed_in": "r²SCAN", "starting_structure": "a calculated one from the Alexandria database"}, "ground_state": {"method": "r²SCAN", "program": "dft", "energy_above_hull_meV_per_atom": 89, "magnetic_order": "none"}, "notes_on_the_results": {"notes": ["A vibration at Γ is imaginary, at 68i cm⁻¹, so the crystal would distort. That vibration's kinetic energy is 100% Ca.", "ε∞ is 15.44. What follows is for the undistorted crystal, and leaves out any vibration that stays imaginary with the long wave's own field. By the others, 1/ε∞ − 1/ε₀, as a mean over directions, is 0.0390. The longitudinal polar modes that screen most lie between 26 and 48 meV. Of all this, only ε∞ counts as a value.", "Electrons, at Γ: the conductivity mass is 0.16, and α uses ⟨√m⟩² = 0.18, over 2 bands. Summed over the polar modes, α is 0.35, and with a mean phonon of 30 meV the length √(ħ/2mω) is 26.7 Å. The polaron is bound by 10.6 meV, and its mass is 0.17. By direction and band, the masses run from about 0.073 to 0.69 or more, so one mass stands for them only roughly. None of these numbers for the electrons counts as a value, since the crystal would distort.", "Holes, at a point near k = (0.15, 0.15, 0.15): the conductivity mass is 0.57, and α uses ⟨√m⟩² = 0.66. Summed over the polar modes, α is 0.68, and with a mean phonon of 30 meV the length √(ħ/2mω) is 13.8 Å. The polaron is bound by 20.7 meV, and its mass is 0.65. With the band's anisotropy, the coupling is taken to add to the polaron's mass as α = 0.75 would in a round band. By direction and band, the masses run from about 0.45 to 2.7 or more, so one mass stands for them only roughly. None of these numbers for the holes counts as a value, since the crystal would distort, and since in r²SCAN another valley at L, or a flat stretch of the band, lies within 0.05 eV of their edge, and the model leaves that out.", "With so narrow a calculated gap, ε∞ and a light band's mass can be far off, and the polarons' values with them.", "The remaining notes are on the crystal's structure and ground state.", "Another structure of this formula, one from Alexandria in space group P2_1/c, lies 22 meV per atom below the crystal.", "In r²SCAN, a gap as narrow as this crystal's is often half the real one, or less."]}, "run_times": {"this_property": ["r²SCAN DFPT Γ-point phonons, permittivity and Born charges with their ground state (9 atoms, 6×6×6 k-mesh, 14×14×14 k-mesh for the density and further k-points of its own for the field's response): 2.4 min on 16 vCPUs (Intel Xeon).", "r²SCAN single point with band energies, 5 runs (9 atoms, 5×5×5 k-mesh): from 4 s (bands at 3 k-points) to 23 s (bands at 64 k-points) on 4 vCPUs, summing to 49 s.", "Together these used 41 vCPU-minutes."]}}